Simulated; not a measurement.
{"formula": "MoMn5", "space_group": "F-43m", "property": "plasma frequency and Fermi velocity", "method": {"name": "r²SCAN", "program": "The DFT code and BoltzTraP2 26.3.1", "known_error": "In our tests on 28 metals, its plasma frequencies missed the measured ones by 13% in the median and were mostly too high, most of all in the magnets Fe and FeSn, at 1.7 and 2.6 times the measured."}, "notes": ["BoltzTraP2 interpolated the bands from 135 irreducible k-points. The sums over the Fermi surface are at 300 K, without spin–orbit coupling, averaged over magnetic domains. The plasma frequency is Drude's, unscreened. All electrons are taken to have one mean free path λ, which isn't calculated. Correlations that make electrons heavier are left out.", "These are the figures of the magnetic order that is given, and can change much with that order.", "The remaining notes are on the crystal's structure and ground state.", "r²SCAN can give a metal moments that are too large, or that the real one lacks, and can choose the wrong order.", "r²SCAN's large moments on Mn made several metals' volumes over 5% too large in our tests."], "caution": "The crystal's structure or ground state is in some doubt; see the notes after the results.", "values": {"plasma_frequency_eV": 2.58, "rms_fermi_velocity_1e5_m_per_s": 2.11, "resistivity_times_mean_free_path_1e-16_ohm_m2": 16.5}, "structure": {"cell": {"a": 6.781}, "sites": [["Mo", "4a", 0, 0, 0], ["Mn", "4c", 0.25, 0.25, 0.25], ["Mn", "16e", 0.6232, 0.6232, 0.6232]], "relaxed_in": "r²SCAN", "starting_structure": "a calculated one from the Alexandria database"}, "ground_state": {"method": "r²SCAN", "program": "dft", "energy_above_hull_meV_per_atom": 145, "magnetic_order": "antiferromagnetic"}, "notes_on_the_results": {"notes": ["On their own k-mesh, these sums have 0.75 states per eV and atom at the Fermi level.", "The remaining notes are on the crystal's structure and ground state.", "In its magnetic order, a distortion strains the crystal by up to 1.2% and shifts atoms by up to 0.04 Å, which is averaged out in the structure that is given."]}, "run_times": {"this_property": ["r²SCAN single point with band energies, 3 runs (12 atoms, 576 k-points, spin-polarised): from 23 s (bands at 60 k-points) to 62 s (bands at 320 k-points) on 16 vCPUs (AMD EPYC), summing to 1.9 min.", "BoltzTraP2, band interpolation and Boltzmann transport, 2 runs (12 atoms, 14 bands): 5 s (60 irreducible k-points) and 7 s (135 irreducible k-points) on 4 vCPUs (AMD EPYC).", "Together these used 32 vCPU-minutes."]}}